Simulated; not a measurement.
{"formula": "FeIrSi", "space_group": "Pnma", "property": "Mössbauer parameters", "of": {"nucleus": "193Ir"}, "method": {"name": "r²SCAN", "program": "dft", "known_error": "These runs use the DFT code's usual PAW data, as the ground state did."}, "notes": ["The hyperfine field rests on the calculated magnetic order, leaves out its orbital and dipolar parts, which can be as large, and isn't given as a value. It has hardly been tested at this nucleus, and may be several times off.", "Spin–orbit coupling is left out, which can move the gradients at and beside Ir. In our tests it moved some heavy elements' by next to nothing, and Bi's in Bi₂Se₃ by over half.", "The gradients are those of the magnetic state, whose order, uneven filling of the orbitals or slight distortion can give a site a gradient or an asymmetry that the structure's symmetry forbids.", "The remaining notes are on the crystal's structure and ground state.", "r²SCAN puts the magnetic metals Cr, Fe and Co too low in energy beside many of their compounds, so one that has been made can seem unstable, most of all where that element is among its competing phases.", "r²SCAN can give a metal moments that are too large, or that the real one lacks, and can choose the wrong order."], "values": {"sites": {"Ir": {"isomer_shift_mm_per_s": 0.03, "quadrupole_splitting_mm_per_s": 1.34, "Vzz_1e21_V_per_m2": 8.65, "asymmetry": 0.17, "Vzz_axis": "along a (towards a neighbouring Si)", "contact_hyperfine_field_T": null}}}, "structure": {"cell": {"a": 5.024, "b": 3.915, "c": 7.728}, "sites": [["Fe", "4c", 0.0467, 0.25, 0.2322], ["Ir", "4c", 0.193, 0.25, 0.562], ["Si", "4c", 0.1957, 0.25, 0.888]], "relaxed_in": "r²SCAN", "starting_structure": "a calculated one from the Alexandria database"}, "ground_state": {"method": "r²SCAN", "program": "dft", "energy_above_hull_meV_per_atom": 101, "magnetic_order": "ferromagnetic"}, "notes_on_the_results": {"notes": ["The parameters are for atoms at rest. Velocities are for the γ ray of 73 keV. The splitting has the sign of eQVzz, for the ground level's tabulated quadrupole moment Q of +751 mb (Stone, IAEA, INDC(NDS)-0833, 2021).", "At Ir the calculation gives a contact hyperfine field of −43.4 T, counted as positive along the crystal's net spin moment.", "By Löwdin's projections in the DFT code, Ir's d orbitals hold 8.16 electrons, and dxy + dx²−y² − (dxz + dyz)/2 − dz² is +0.01, with z along the axis of Vzz. These counts move charge from anions to cations, so they compare only between sites with like neighbours, and to about 0.03 electron. A positive imbalance makes Vzz more positive, but uneven p orbitals, which aren't counted, often outweigh it.", "The isomer shift is against Ir metal, from the density at the nucleus by a straight line that is fitted to the measured shifts of 7 sites. So few sites make the known error itself unsure, and five of them are complex ions, which we calculated in salts of our own choice.", "The remaining notes are on the crystal's structure and ground state.", "Another structure of this formula, one built by analogy with a form of MnIrSi, in space group Pnma too but with its atoms arranged differently, lies 29 meV per atom below the crystal."]}, "run_times": {"this_property": ["r²SCAN single point with electric field gradients (12 atoms, 1,188 k-points, spin-polarised): 93 s on 16 vCPUs (Intel Xeon).", "r²SCAN single point with electric field gradients on a coarser k-mesh as a check (12 atoms, 600 k-points, spin-polarised): 2.2 min on 4 vCPUs (Intel Xeon).", "r²SCAN single point (12 atoms, 768 k-points, spin-polarised): 50 s on 16 vCPUs (AMD EPYC).", "Together these used 47 vCPU-minutes."]}}